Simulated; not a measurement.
{"formula": "InAlSb2", "space_group": "I-42d", "property": "point defect", "of": {"defect": "Sb vacancy"}, "method": {"name": "r²SCAN+rVV10 supercell at one k-point, searched from several starting structures in PBEsol, corrected for its size, and set against HSE06's band edges", "program": "VASP 6.6.1, with our DFT code for the band edges and the permittivity, and pydefect 0.10.1 for the correction", "known_error": "Seven anion vacancies' levels were 0.6 eV from measured ones on average; formation energies were 0.5 eV off for Schottky and Frenkel pairs, nearly all in halides, and a like calculation of neutral oxygen vacancies was 0.8 eV off."}, "notes": ["Charges from +3 to −3 were calculated, in a supercell of 48 atoms whose images lie 11.8 Å apart. There, at one mean-value k-point, away from Γ, VASP relaxed 22 defect structures with PBEsol, and then, with r²SCAN+rVV10, the best at each charge that the defect held. A relaxation stops, often at its first step in the second functional, once it is predicted to gain under 4 meV more in the first or 8 meV in the second, and that gain is counted. One that runs out of steps may have up to 50 meV left. The size correction (after Kumagai and Oba) uses a static permittivity of 13.6 to 13.8 by axis.", "The remaining notes are on the crystal's structure and ground state.", "Without spin–orbit coupling, a narrow gap in r²SCAN+rVV10 of a compound of Sb, Te, Hg or Tl can be too wide as well as too narrow.", "With spin–orbit coupling a gap in r²SCAN+rVV10 is usually too narrow, so it needn't be nearer the real one than the gap without."], "caution": "Some of these results are doubtful; see the notes after them.", "values": {"host_band_gap_eV": 1.33, "stable_charges": [1, -1, -3], "further_charges_may_be_stable": true, "transition_levels": [{"charges": "+1/-1", "above_valence_band_eV": 0.56, "below_conduction_band_eV": 0.77}, {"charges": "-1/-3", "above_valence_band_eV": 1.04, "below_conduction_band_eV": 0.29}], "formation_energy_with_fermi_level_at_valence_band_top_eV": {"+3": 2.59, "+2": 2.72, "+1": 2.09, "0": 2.74, "-1": 3.21, "-2": 4.38, "-3": 5.29}, "formation_energy_with_fermi_level_in_mid_gap_eV": 2.54, "growth_for_these_energies": {"favours_the_defect": "most", "chemical_potentials_from_elements_at_0_K_eV": {"Sb": -0.41}, "in_equilibrium_with": ["elemental In", "solid AlSb from the Materials Project"]}, "opposite_growth": {"chemical_potentials_from_elements_at_0_K_eV": {"Sb": 0.0}, "in_equilibrium_with": ["elemental Sb"], "adds_to_formation_energy_eV": 0.41}, "capture_of_a_carrier": {"charge_before": 1, "captures": "electron", "zero_phonon_line_eV": 0.68, "relaxation_energy_eV": 0.24, "mean_phonon_energy_meV": 13, "huang_rhys_factor": 18.8, "classical_barrier_to_nonradiative_capture_eV": 0.2, "emission_peak_if_radiative_eV": 0.44, "emission_width_at_300_K_eV": 0.27}}, "structure": {"cell": {"a": 6.335, "c": 12.634}, "sites": [["In", "4a", 0, 0, 0], ["Al", "4b", 0, 0, 0.5], ["Sb", "8d", 0.271, 0.25, 0.125]], "relaxed_in": "r²SCAN+rVV10", "starting_structure": "a calculated one from the Alexandria database"}, "ground_state": {"method": "r²SCAN+rVV10", "program": "our DFT code", "energy_above_hull_meV_per_atom": 0, "magnetic_order": "none"}, "notes_on_the_results": {"notes": ["Aligned by the mean electrostatic potential, HSE06's valence-band top lies 0.17 eV below r²SCAN+rVV10's, and its conduction-band bottom 0.07 eV above r²SCAN+rVV10's, whose gap is 1.09 eV with the supercell's settings. These values leave out spin–orbit coupling, which narrows the ground state's gap by 0.20 eV. Unless it is said below, a deep level stays put while those edges move, so its depth changes by that edge's shift.", "The level (+1/−1) takes more than one electron at once, but there the charge 0 lies 0.09 eV higher, so near that a negative U isn't shown. The level (−1/−3) takes more than one electron at once (negative U), and there the charge −2 lies 0.13 eV higher.", "At a charge of +1, its 2 nearest Al (at first 2.67 Å away) move about 0.4 Å outwards, and its 2 nearest In (at first 2.82 Å away) move about 0.6 Å inwards. At a charge of −1, one In atom nearby moves 1.0 Å towards the site, and then has 3 Sb at 2.92 to 3.22 Å and 1 Al at 3.01 Å, while one other In atom moves 0.9 Å towards the site. At a charge of −3, one Al atom nearby moves 1.7 Å towards the site, and then has 1 Al at 2.67 Å, 2 In at 2.84 Å and 2 Sb at 3.10 to 3.18 Å.", "At a charge of +3 it or the atoms near it can rearrange, but the best such structure that was found misses being stable by 0.50 eV where it comes nearest: its 2 nearest Al (at first 2.67 Å away) move about 0.55 Å outwards, and its 2 nearest In (at first 2.82 Å away) move about 0.55 Å outwards.", "At a charge of +1 the defect can capture an electron from the conduction-band bottom, which frees 0.68 eV. The atoms then move, by 9.2 amu^½ Å in mass-weighted distance, and give 0.24 eV to phonons, so the emission peaks at 0.44 eV. By the forces that set off that motion, the phonons' mean energy is 13 meV, and so the Huang–Rhys factor is 19. That makes the band 0.13 eV wide at half its height in the cold, and 0.27 eV at 300 K. The two states' parabolas cross 0.20 eV up, which is the classical barrier to capture without light. Any error in HSE06's gap passes into these energies. This capture is at the level (+1/0), 0.65 eV above the valence-band top and 0.68 eV below the conduction-band bottom. That isn't among the levels above, since the state at a charge of 0 misses being stable by 0.09 eV where it comes nearest. In that state, with one unpaired electron and 32% of the atoms' spin on one In, one In atom nearby moves 1.0 Å towards the site, and then has 3 Sb at 2.92 to 3.14 Å, 1 Al at 3.29 Å and 1 In at 3.37 Å, while one other In atom moves 0.5 Å towards the site. Stiff modes rule the phonons' mean energy, so the Huang–Rhys factor is a lower bound. In our tests in GaN, this method's emission peaks were 0.15 to 0.9 eV too low.", "That near the conduction-band bottom, and at so high a charge, (−1/−3) may not lie in the gap at all, given the error of the correction for the cell's size.", "At a charge of +2, where it isn't stable, the last carriers may be the band's own, which only so small a cell holds near the defect. The size correction reaches 1.6 eV, so the energy at a charge of −3 is less sure. Only the nearest neighbours are listed, so longer bonds may be left out."]}, "run_times": {"this_property": ["Our DFT code, r²SCAN single point, 2 runs (8 atoms): 6 s (36 k-points) and 11 s (147 k-points) on 4 vCPUs (AMD EPYC).", "Our DFT code, r²SCAN single point with band energies, 3 runs (8 atoms): from 6 s (36 k-points, bands at 7 k-points) to 11 s (36 k-points, bands at 39 k-points) on 4 vCPUs (AMD EPYC), summing to 26 s.", "Our DFT code, HSE06 single point with band energies (8 atoms, 75 k-points, bands at 2 k-points): 57 s on 16 vCPUs (AMD EPYC).", "Our DFT code, r²SCAN DFPT Γ-point phonons, permittivity and Born charges with their ground state (8 atoms, 5×5×5 k-mesh, further k-points of its own for the field's response): 41 s on 16 vCPUs (AMD EPYC).", "pydefect, finite-size charge corrections, 26 runs: 2 to 4 s each on 4 vCPUs, summing to 64 s.", "Its runs, timed or not, include those on the perfect crystal, and any on an element, but not those behind its hull of competing phases."]}}